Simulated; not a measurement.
{"formula": "Be3Al2Si6O18", "space_group": "P6/mcc", "property": "relaxed structure and ground state", "method": {"name": "AM05", "program": "VASP 6.6.1", "in_general": "The crystal is relaxed with density functional theory in VASP, a plane-wave PAW code, using AM05, a GGA functional, with spin. DFT starts from a learned potential's guess (PET-MAD or PET-OMat) where that lies near the starting structure, and from the starting structure too where the guess goes far. A few collinear magnetic orders are tried wherever a moment survives, and the relaxation keeps the starting symmetry unless such an order lowers it. All this is at 0 K, for perfectly ordered crystals, without zero-point energy, spin–orbit coupling, a Hubbard U or long-range dispersion forces. VASP gives the energies, forces and stresses, and our own optimiser moves the atoms and the cell, with the stress corrected for the finite cutoff."}, "structure": {"cell": {"a": 9.258, "c": 9.254}, "sites": [["Be", "6f", 0.5, 0, 0.25], ["Al", "4c", "1/3", "2/3", 0.25], ["Si", "12l", 0.1156, 0.3882, 0], ["O", "12l", 0.0738, 0.7637, 0], ["O", "24m", 0.1452, 0.4991, 0.1457]], "relaxed_in": "AM05", "starting_structure": "a measured one from the Crystallography Open Database", "before_relaxation": {"space_group": "P6/mcc", "cell": {"a": 9.208, "c": 9.188}, "sites": [["Be", "6f", 0.5, 0, 0.25], ["Al", "4c", "1/3", "2/3", 0.25], ["Si", "12l", 0.1159, 0.3876, 0], ["O", "12l", 0.0734, 0.7631, 0], ["O", "24m", 0.1456, 0.4985, 0.1453]]}}, "values": {"volume_Å3_per_atom": 11.84, "density_g_per_cm3": 2.6, "band_gap_eV": 5.54, "least_direct_gap_eV": 5.62, "magnetic_order": "none"}, "measured": ["Measured at an unlisted temperature: a = 9.208 Å and c = 9.188 Å (Hazen et al., American Mineralogist 71, 977, 1986; COD 9001018). The relaxed volume is 1.8% larger. In the measured cell, the relaxed fractional coordinates put every atom within 0.01 Å of its measured place."], "notes_on_the_results": {"notes": ["Relaxed Be₃Al₂Si₆O₁₈: space group P6/mcc, 58 atoms in the primitive cell, 11.84 Å³ per atom, 2.60 g/cm³", "Neighbours: Be has 4 O at 1.66 Å [BeO₄, with angles of 91, 109 and 132°]. Al has 6 O at 1.92 Å [AlO₆ octahedron, angles 76 to 97°]. Si has 4 O (2 at 1.61 and 2 at 1.63 Å) [SiO₄ tetrahedron]. O1 has 2 Si at 1.61 Å (168° apart). O2 has 1 Si at 1.63 Å, 1 Be at 1.66 Å and 1 Al at 1.92 Å. The shortest Be–Al distance is 2.67 Å, Be–Si 2.95 Å, Si–Si 3.20 Å and Al–Si 3.30 Å.", "Elemental O couldn't be calculated in AM05, so there is no formation energy.", "Magnetism: no moments survive from a start with parallel spins.", "Band gap (AM05): 5.54 eV, indirect, from K to Γ. The least direct gap is 5.62 eV, at Γ."]}, "run_times": {"this_calculation": ["The learned potential PET-MAD, first guess at the structure, which DFT may not use (58 atoms): 14 s on 4 vCPUs (Intel Xeon).", "VASP, AM05 single point, 2 runs (58 atoms): 6.0 min (4×4×4 k-mesh) and 44 min (2×2×2 k-mesh, spin-polarised, light settings) on 32 vCPUs (AMD EPYC).", "The learned potential PET-OMat, finite-difference Hessian to precondition DFT's relaxation (58 atoms): 9 s on 4 vCPUs (AMD EPYC).", "VASP, AM05 relaxation (58 atoms, 2×2×2 k-mesh, 3 steps): 14 min on 32 vCPUs (AMD EPYC).", "VASP, AM05 single point with band energies (58 atoms, 3×3×3 k-mesh, bands at 66 k-points): 17 min on 32 vCPUs (AMD EPYC).", "Together these used 43 vCPU-hours."]}}